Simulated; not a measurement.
{"formula": "Sc3MgN", "space_group": "P2/m", "property": "Bader charges", "method": {"name": "r²SCAN, with Bader's analysis of the density", "program": "our DFT code", "known_error": "In our tests on over 100 crystals, our DFT code's and VASP's mean charges of an element differed by 0.01 e in the median, and by about 0.3 e at most, in perchlorates, where our DFT code's match a calculation with all the electrons."}, "notes": ["Sites are numbered by element in the order of the structure's list, and are given only where an element's atoms differ by 0.05 e or more.", "A Bader charge is not an oxidation state: in a salt it's usually smaller, and in an alloy it also counts how the atoms share the space.", "Our own script averages the atoms' charges, and gives any maximum of the density on a bond between two like atoms of a non-metal or metalloid to those atoms."], "caution": "Some of these results are doubtful; see the notes after them.", "structure": {"cell": {"a": 5.552, "b": 3.236, "c": 10.604, "beta": 89.63}, "sites": [["Sc", "2m", 0.3163, 0, 0.619], ["Sc", "2m", 0.3349, 0, 0.1178], ["Sc", "2n", 0.1703, 0.5, 0.887], ["Mg", "2n", 0.1823, 0.5, 0.3704], ["N", "1a", 0, 0, 0], ["N", "1e", 0.5, 0.5, 0]], "relaxed_in": "r²SCAN", "starting_structure": "a calculated one from the Alexandria database"}, "values": {"mean_charges_e": null}, "ground_state": {"method": "r²SCAN", "program": "our DFT code", "energy_above_hull_meV_per_atom": 60, "magnetic_order": "ferrimagnetic", "kind_of_order_is_decided_in_this_method": false}, "notes_on_the_results": {"notes": ["A run for this analysis departs from the ground state's: a moment differs by 0.35 μB. So one of the two isn't converged, or they are in different states. For that reason its figures, which follow, don't count as the crystal's values.", "Bader charges, in e, as each element's mean: Sc +1.00, Mg −0.70 and N −2.05.", "The density has maxima away from the nuclei, whose 0.25 electrons per formula unit belong to no atom.", "Where an element's atoms differ, their charges by site are: Sc1 +0.18, Sc2 +1.41 and Sc3 +1.41.", "The atoms' regions have mean volumes, in Å³, of: Sc 16.8, Mg 27.6 and N 15.0. They leave out 2% of the cell, where the density is under 0.001 electrons per bohr³ or belongs to no atom.", "The remaining notes are on the crystal's structure and ground state.", "The crystal lies 60 meV per atom above another structure of this formula, one from Alexandria in space group Pm-3m.", "The magnetic order is undecided, since the lowest states are too close to rank with confidence. DFT often gives a metal weak moments that the real one lacks, so this one's may not be real."]}, "run_times": {"this_property": ["Our DFT code, r²SCAN single point with Bader charges, 2 runs (10 atoms, 468 k-points, spin-polarised): 67 s to 2.4 min each on 16 vCPUs (AMD EPYC)."]}}